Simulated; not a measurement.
{"formula": "MgSb2O4", "space_group": "P4_2/mbc", "property": "vacancy", "of": {"defect": "Sb vacancy", "charge": 0}, "method": {"name": "r²SCAN supercell, relaxed in a fixed cell", "program": "dft", "known_error": "In 25 pure metals the vacancy's energy was 0.3 eV from the measured one on average and up to 1.1 eV off, and five vacancies other than O's in compounds with a gap were 0.2 to 1.1 eV too low; no alloy or metallic compound was checked, and of magnetic compounds only two oxides, whose O vacancies were 0.3 and 0.9 eV too high."}, "notes": ["It is in a supercell of 84 atoms that repeats every 10.4 Å.", "In the compound the chemical potential of Sb is at most its element's, and wherever it is lower, the vacancy costs less by as much.", "Only the neutral defect was calculated, though in a crystal with a gap a charged one may cost less.", "The values leave out spin–orbit coupling.", "The remaining notes are on the crystal's structure and ground state.", "The gap in r²SCAN is typically 20 to 30% too narrow, by our tests."], "caution": "Some of these results are doubtful; see the notes after them.", "structure": {"cell": {"a": 8.506, "c": 5.957}, "sites": [["Mg", "4d", 0, 0.5, 0.25], ["Sb", "8h", 0.1651, 0.1751, 0], ["O", "8g", 0.1773, 0.6773, 0.25], ["O", "8h", 0.1341, 0.4002, 0]], "relaxed_in": "r²SCAN", "starting_structure": "a calculated one from the Materials Project"}, "values": {"formation_energy_with_its_atom_put_in_its_element_eV": 6.15, "the_same_with_no_atom_moved_eV": 8.43, "element_as": "rhombohedral Sb (space group R-3m)", "change_of_net_moment_muB": 1.0}, "ground_state": {"method": "r²SCAN", "program": "dft", "energy_above_hull_meV_per_atom": 0, "magnetic_order": "none"}, "notes_on_the_results": {"notes": ["Relaxing moves the nearest atoms: 3 O by 0.05 to 1.22 Å outwards. The distances that shorten by 0.4 Å or more, to under 3.6 Å, are 1 O–Sb from 2.90 to 1.87 Å, 1 Mg–Sb from 3.44 to 2.85 Å, 1 O–Sb from 3.50 to 2.10 Å, 1 O–Sb from 3.44 to 2.21 Å, 1 O–Sb from 2.90 to 2.47 Å, 1 Sb–Sb from 4.44 to 3.53 Å and 7 more, which may include new bonds. Further out, 2 Sb and 1 O move by 0.9 to 1.6 Å.", "The crystal's gap in r²SCAN is 2.82 eV, and the vacancy leaves 1.0 empty states in it, about 0.9 eV above the valence band, and 1.0 empty states in it, about 2.5 eV above the valence band. Further empty levels lie down to about 0.3 eV under the conduction band, and its filled levels lie up to about 0.2 eV above the valence band.", "Many real oxides, nitrides and halides trap a hole on one or two anions beside a cation's vacancy, and a functional without exact exchange tends to spread it. So such a vacancy's empty levels may lie much deeper in the gap, and nothing here shows that it is a shallow acceptor.", "A learned potential (PET-OMat) gave DFT its first guess, and found no other low minimum by pushing the atoms around this vacancy. From the undistorted crystal, DFT reached the same energy. Four further starting structures for DFT had a new bond between two of the vacancy's anions, or one anion moved into the empty site. Those gave no clearly lower form. Also relaxed: the same site from a starting structure with an anion in the empty site, 0.63 eV higher (its largest move is O's 0.94 Å and its shortest new contact is O–O at 1.32 Å); the same site from a starting structure with bonded anions, 0.68 eV higher (its largest move is O's 0.89 Å and its shortest new contact is O–O at 1.32 Å); the same site from a starting structure with bonded anions, 2.20 eV higher (its largest move is O's 1.09 Å and its shortest new contact is O–O at 1.51 Å)."]}, "run_times": {"this_property": ["The learned potential PET-OMat, relaxations of a supercell with a vacancy (83 atoms, 1 defect position): 1.7 min on 16 vCPUs (AMD EPYC).", "r²SCAN relaxation in a fixed cell, 13 runs (9 k-points): from 80 s (84 atoms, 13 steps) to 5.1 min (83 atoms, spin-polarised, 15 steps) on 16 vCPUs (AMD EPYC), summing to 34 min.", "r²SCAN single point, 14 runs (83 atoms, spin-polarised): from 55 s to 2.5 min (both of those: 9 k-points) on 16 vCPUs (AMD EPYC), summing to 18 min.", "r²SCAN single point, 2 runs (28 atoms): 16 s (27 k-points) and 23 s (48 k-points) on 4 vCPUs (AMD EPYC).", "Together these used 14 vCPU-hours.", "Its runs, timed or not, include those on the perfect crystal, but not any shared ones behind its element's energy."]}}